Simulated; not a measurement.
{"formula": "SrTaO2N", "space_group": "Cc", "property": "spin–orbit splittings at the band edges", "method": {"name": "r²SCAN with spin–orbit coupling", "program": "dft", "known_error": "In our tests on 11 semiconductors with no atom heavier than tellurium, r²SCAN's split-off energies were typically 5% under the measured ones (in Carrier and Wei, arXiv:cond-mat/0403409), while its gaps are usually too narrow, and its spin splittings have had only one test against measurement (Sakano et al., arXiv:1205.3005)."}, "notes": ["The bands, and so the gap, were made self-consistent with spin–orbit coupling, with no atom moved.", "Coordinates of k are in the reciprocal axes of the conventional cell.", "The remaining notes are on the crystal's structure and ground state.", "The gap in r²SCAN is typically 20 to 30% too narrow, by our tests."], "structure": {"cell": {"a": 9.792, "b": 5.763, "c": 5.744, "beta": 125.68}, "sites": [["Sr", "4a", 0, 0.2493, 0], ["Ta", "4a", 0.2479, 0.2666, 0.7511], ["O", "4a", 0.2151, 0.0046, 0.4352], ["O", "4a", 0.4929, 0.1993, 0.971], ["N", "4a", 0.267, 0.4959, 0.0048]], "relaxed_in": "r²SCAN", "starting_structure": "a calculated one from the Open Quantum Materials Database"}, "values": {"r²SCAN_gap_without_the_coupling_eV": 1.66, "r²SCAN_gap_with_the_coupling_eV": 1.59, "valence_top_at": "near k = (0.17, 0, 0)", "conduction_bottom_at": "near k = (0, 0.02, 0)", "valence_spin_splitting_meV": 3, "conduction_spin_splitting_meV": 10, "conduction_spin_splitting_coefficient_α_eV_Å": 0.21}, "measured": ["Measured on SrTaO2N (alloy, I4/mcm): band gap 2.16 eV (diffuse reflectance).", "Measured on SrTaO2N (I4/mcm): band gap 2.1 eV.", "Measured on SrTaO2N (perovskite, I4/mcm): optical gap 2.1 eV (powder, from absorption onset wavelength, diffuse reflectance)."], "ground_state": {"method": "r²SCAN", "program": "dft", "energy_above_hull_meV_per_atom": 0, "magnetic_order": "none"}, "notes_on_the_results": {"notes": ["Without the coupling, neither edge is a threefold level that lies clear of the other bands, so no split-off energy is given.", "Spins at the valence edge: the band's two branches lie 2.7 meV apart. The edge lies 0.132 Å⁻¹ from Γ, where time reversal makes them meet, and 1.7 meV higher than the band there. Near Γ they part by 2αk, with α of 0.09 eV Å roughly along [1 0 −3], under 0.05 along [0 1 0], and next to nothing at right angles to both. But the edge lies in a direction in which they part far less, so it has been moved by something else, and no linear coefficient describes it.", "Spins at the conduction edge: the band's two branches lie 9.6 meV apart. The edge lies 0.023 Å⁻¹ from Γ, where time reversal makes them meet, and 1.9 meV lower than the band there. Near Γ they part by 2αk, with a linear coefficient α of 0.21 eV Å along [0 1 0], 0.12 along [2 0 1], and next to nothing at right angles to both. The spins turn the opposite way to k as k goes round the point, in Dresselhaus's pattern. Their component along any one axis makes up at most 82% of their squared length, with each direction of k weighted by its splitting squared. But the spin–orbit field that splits the branches keeps less to one axis than the spins do, since they follow it more fully along some axes than along others. The field's share, which is the largest α² over the sum of α² along α's three principal axes, is 74%, and counts as the overall share. Rashba's pattern makes up 12% of the spins' squared length, with the same weights.", "The remaining notes are on the crystal's structure and ground state.", "The crystal's relaxation began in space group P1 with 10 atoms in the primitive cell, and ended within 0.03 Å of the higher symmetry of space group Cc."]}, "run_times": {"this_property": ["r²SCAN+SOC single point with band energies (10 atoms, 4×4×4 k-mesh, with a search for the band edges over many further k-points): 35 s on 16 vCPUs (AMD EPYC)."]}}